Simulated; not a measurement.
{"material": "amorphous SiO₂/largely crystalline HfO₂ with an oxide layer of 75% Pr and 25% Ba", "family": "dipole layers between amorphous silica and largely crystalline hafnia", "design": {"dopant": "Ba", "codopant": "Pr", "share": 75}, "added_cations_1e14_per_cm2": {"Ba": 1.81, "Pr": 5.44}, "method": "Learned potentials made this structure. NEP89 quenched the two films, and PET-MAD relaxed them, and then, with every mass set to 25 u, melted the middle of the stack at 5000 K, held it at 3200 K for 4.5 ps, cooled it to 1400 K in 9 ps and then to 100 K, and relaxed it. r²SCAN in our DFT code at 500 eV (PAW, Γ point, dipole correction) then relaxed it for up to 12 steps, towards 0.12 eV/Å. Atoms tagged 0 stayed where the potentials put them, and those tagged 2 moved as one body. The undoped stacks' and crystalline oxides' values were calculated beforehand in our DFT code, with the same PAW files. A threshold shift is the vacuum step of a blank, which is the same stack with a layer of HfO₂, less this stack's. The learned potential is poor for open 4f shells, so it melted La in place of Pr, and only the DFT relaxation tells the two apart. There Pr is trivalent, with its 4f electrons held in the core, so their levels are left out of the gap.", "check_against_measurements": "This method missed its check: for six elements, differences between mean shifts were 0.32 V off, where 0.25 was allowed and predicting no change gives 0.44. That supports a large change's direction, and not its size. The other quantities are unchecked. No measured shift was compared for Ba. No measured shift was compared for Pr.", "limits": "There is no silicon channel, gate metal or fixed charge, and the layer was put at the interface by hand. The potentials have no explicit long-range electrostatics. PET-MAD's energies favour large dipoles more than r²SCAN's do, so it probably exaggerates differences between layers. The slab's free faces can set its gap. The melt's height is fixed by an assumed volume for each oxide, which the added thickness mostly repeats.", "note": "This is one small glass. Its step scatters from glass to glass by 0.6 to 1.2 V, depending on the layer, so only the mean of many is a prediction. A state's shares are as our DFT code divides it among the atoms, and another division would give other shares.", "caution": "Some of these results are doubtful; see the notes after them.", "zero_of_the_shifts": "The blank only adds HfO₂ to HfO₂, which should shift nothing, yet its vacuum step lies 0.26 ± 0.05 V from that of the stack with no layer, for an unknown cause. So the zero of these shifts is unsure by about that much, and those from the blank were mostly more negative than the measured ones.", "threshold_shift_of_all_cells_V": {"mean": -0.905, "standard_error": 0.081, "cells": 128, "mean_from_the_stack_with_no_layer": -0.641}, "r2SCAN": {"vacuum_step_hafnia_less_silica_eV": -0.472, "slab_gap_eV": 4.157, "highest_filled_state_shares": {"O": 0.97, "Si": 0.01, "Hf": 0.02, "Pr": 0.01, "Ba": 0.0}, "lowest_empty_state_shares": {"O": 0.5, "Si": 0.09, "Hf": 0.38, "Pr": 0.01, "Ba": 0.01}, "threshold_shift_V": -1.117, "largest_force_left_eV_per_angstrom": 0.91, "dopants": {"Ba": {"effective_coordination_number": 4.44, "oxygen_bond_angstrom": 2.684, "share_of_its_oxygens_on_Si": 0.7, "share_of_its_oxygens_on_Hf": 0.4}, "Pr": {"effective_coordination_number": 5.52, "oxygen_bond_angstrom": 2.427, "share_of_its_oxygens_on_Si": 0.35, "share_of_its_oxygens_on_Hf": 0.69}}, "Si_O_Si_bridges": 42, "oxygens_on_one_Si": 12, "O_O_bonds": 0}, "structure_from_the_learned_potentials": {"cell_angstrom": [10.5, 10.5, 29.0], "elements": "O Si O O Si O O O O O O O Si Si O O Si Si O O Si O O O O O O Si Si O Si Si O Si Si Si O Si O O O Si Si O O O O O Si Si O O Si Si O O O O O O Si O O O O Si O O O O Si O O O O Hf O O Hf O O O O O O O Hf O O O O O O Hf O O O O Hf O O O Hf Hf O O Hf Hf O O O O O O O O Hf O Hf O Hf Hf O Hf O Hf O Hf O Hf Hf O Hf O O Hf O Hf Hf O O Hf O Hf Pr Pr Ba O O O O O Ba Pr O O O Pr O O Pr Pr O", "tags": "1110101000100111000001001001111110110001010111110001001000010100101100101222221122111122212121221122121111222111111212221222212121112121222112111111111111111111111", "positions_angstrom": [[1.531, 10.072, 10.736], [4.066, 6.921, 11.165], [1.939, 3.96, 9.771], [10.174, 3.996, 5.005], [1.696, 0.979, 11.526], [6.128, 1.006, 5.483], [8.435, 9.401, 17.644], [4.032, 7.667, 8.106], [0.287, 7.834, 7.321], [8.171, 8.088, 7.671], [3.286, 1.434, 11.413], [9.475, 1.37, 5.396], [5.433, 10.312, 6.377], [3.374, 4.45, 9.338], [9.806, 8.766, 9.676], [7.043, 7.592, 14.463], [9.619, 8.668, 8.071], [2.504, 10.096, 6.639], [2.319, 4.42, 5.384], [2.261, 8.677, 5.837], [0.765, 8.012, 5.776], [7.168, 6.833, 9.854], [1.303, 0.606, 6.266], [10.314, 9.224, 5.166], [0.574, 4.294, 12.104], [5.412, 8.695, 6.06], [7.575, 3.194, 5.307], [4.622, 2.065, 10.769], [7.66, 6.163, 14.0], [5.865, 2.252, 11.844], [6.988, 5.842, 11.167], [9.981, 9.619, 17.209], [9.972, 4.071, 9.636], [4.936, 7.294, 6.802], [7.402, 2.653, 11.234], [0.644, 3.637, 10.683], [6.409, 2.52, 7.609], [6.594, 1.3, 8.67], [6.242, 6.45, 7.249], [1.424, 0.676, 13.077], [8.523, 5.543, 8.229], [0.667, 8.68, 10.637], [10.264, 0.127, 6.05], [5.253, 1.118, 9.651], [3.674, 5.904, 9.954], [8.916, 5.77, 14.966], [7.231, 4.264, 10.883], [0.143, 8.249, 12.066], [9.132, 2.937, 5.714], [0.816, 5.0, 5.637], [6.099, 10.469, 7.86], [1.722, 7.816, 9.712], [6.217, 2.586, 5.984], [9.75, 4.507, 8.103], [4.443, 3.504, 10.089], [9.269, 3.171, 7.318], [0.504, 5.069, 7.235], [4.152, 6.164, 5.926], [0.719, 6.55, 5.073], [4.094, 8.458, 10.447], [3.755, 4.588, 6.156], [5.542, 6.389, 11.675], [2.544, 9.824, 8.231], [3.454, 4.271, 7.72], [3.133, 7.058, 12.434], [7.463, 6.754, 8.242], [7.676, 1.739, 9.834], [0.102, 8.62, 16.12], [3.888, 0.28, 6.236], [4.923, 3.544, 5.658], [3.085, 8.517, 9.118], [9.679, 10.195, 7.513], [3.942, 4.137, 20.276], [2.806, 2.42, 21.975], [0.08, 2.411, 22.17], [4.21, 7.661, 22.465], [2.838, 0.662, 23.926], [8.09, 0.663, 23.926], [3.614, 1.682, 16.119], [6.52, 5.027, 14.112], [0.074, 5.908, 22.174], [8.084, 4.162, 23.94], [3.815, 5.666, 17.747], [1.559, 6.482, 19.277], [5.693, 0.837, 16.103], [1.685, 2.413, 16.133], [9.457, 4.158, 22.465], [2.834, 4.16, 23.935], [0.4, 0.656, 23.985], [2.99, 7.293, 15.134], [2.798, 5.905, 21.978], [0.212, 9.285, 18.724], [8.048, 5.906, 21.98], [7.603, 6.304, 19.935], [8.057, 2.422, 21.979], [0.081, 9.406, 22.166], [7.121, 0.423, 19.522], [9.506, 0.67, 20.383], [1.548, 2.41, 23.557], [8.087, 7.659, 23.93], [4.103, 7.795, 20.374], [5.646, 7.666, 23.995], [6.471, 9.638, 15.349], [2.925, 2.404, 19.827], [6.599, 4.429, 16.803], [9.216, 4.242, 20.4], [4.21, 4.162, 22.465], [6.799, 2.414, 23.562], [5.327, 9.41, 22.173], [1.55, 1.093, 18.997], [10.254, 0.658, 16.769], [0.169, 4.585, 17.213], [9.326, 7.532, 20.376], [4.382, 3.012, 14.953], [6.957, 8.157, 19.691], [0.396, 7.659, 23.99], [8.674, 4.5, 16.593], [5.65, 0.662, 23.987], [9.462, 7.657, 22.462], [5.643, 4.162, 23.994], [0.502, 2.37, 17.671], [4.216, 0.664, 22.461], [2.835, 7.659, 23.932], [6.794, 5.911, 23.565], [5.331, 2.415, 22.172], [0.032, 5.174, 19.158], [5.324, 5.914, 22.179], [1.965, 9.818, 19.846], [2.805, 9.409, 21.977], [5.347, 4.103, 18.31], [3.501, 6.074, 19.735], [6.482, 3.176, 19.545], [1.547, 9.406, 23.557], [9.024, 2.808, 18.11], [8.057, 9.409, 21.978], [8.12, 2.19, 19.818], [0.393, 4.158, 23.991], [9.467, 0.658, 22.46], [6.797, 9.411, 23.559], [3.715, 0.559, 20.3], [2.96, 9.135, 18.399], [1.543, 5.906, 23.561], [5.763, 5.778, 19.379], [8.609, 9.415, 19.719], [6.52, 2.585, 14.442], [1.901, 7.601, 17.028], [0.828, 6.203, 13.506], [3.985, 2.49, 18.069], [8.111, 10.478, 14.431], [8.748, 2.958, 15.356], [8.334, 2.239, 12.448], [0.668, 2.002, 10.842], [7.732, 9.156, 12.167], [5.336, 9.512, 18.8], [3.043, 10.41, 15.508], [8.691, 5.814, 18.317], [1.289, 3.552, 19.308], [3.148, 9.305, 13.618], [5.544, 8.387, 16.682], [5.426, 9.652, 13.695], [10.019, 1.344, 14.349], [5.027, 6.348, 15.611], [8.034, 6.334, 12.359]]}, "structure_after_r2SCAN": {"cell_angstrom": [10.5, 10.5, 29.0], "elements": "O Si O O Si O O O O O O O Si Si O O Si Si O O Si O O O O O O Si Si O Si Si O Si Si Si O Si O O O Si Si O O O O O Si Si O O Si Si O O O O O O Si O O O O Si O O O O Si O O O O Hf O O Hf O O O O O O O Hf O O O O O O Hf O O O O Hf O O O Hf Hf O O Hf Hf O O O O O O O O Hf O Hf O Hf Hf O Hf O Hf O Hf O Hf Hf O Hf O O Hf O Hf Hf O O Hf O Hf Pr Pr Ba O O O O O Ba Pr O O O Pr O O Pr Pr O", "tags": "1110101000100111000001001001111110110001010111110001001000010100101100101222221122111122212121221122121111222111111212221222212121112121222112111111111111111111111", "positions_angstrom": [[1.597, 9.974, 10.599], [4.167, 6.944, 11.098], [1.9, 4.565, 9.962], [10.174, 3.996, 5.005], [1.754, 0.935, 11.28], [6.128, 1.006, 5.483], [8.051, 9.783, 17.066], [4.032, 7.667, 8.106], [0.287, 7.834, 7.321], [8.171, 8.088, 7.671], [3.409, 1.149, 11.487], [9.475, 1.37, 5.396], [5.433, 10.312, 6.377], [3.38, 4.524, 9.339], [9.854, 8.697, 9.673], [7.004, 7.87, 14.296], [9.619, 8.668, 8.071], [2.504, 10.096, 6.639], [2.319, 4.42, 5.384], [2.261, 8.677, 5.837], [0.765, 8.012, 5.776], [7.13, 6.944, 9.802], [1.303, 0.606, 6.266], [10.314, 9.224, 5.166], [0.501, 3.748, 12.207], [5.412, 8.695, 6.06], [7.575, 3.194, 5.307], [4.622, 1.962, 10.795], [7.683, 6.464, 13.831], [5.879, 2.371, 11.786], [7.017, 6.013, 11.142], [9.623, 10.05, 16.699], [10.006, 4.063, 9.633], [4.936, 7.294, 6.802], [7.381, 2.821, 11.116], [0.731, 3.624, 10.624], [6.409, 2.52, 7.609], [6.594, 1.3, 8.67], [6.242, 6.45, 7.249], [1.21, 0.742, 12.767], [8.523, 5.543, 8.229], [0.737, 8.556, 10.584], [10.264, 0.127, 6.05], [5.345, 1.022, 9.725], [4.122, 5.85, 9.887], [8.97, 6.129, 14.742], [7.152, 4.425, 10.799], [0.422, 8.098, 12.051], [9.132, 2.937, 5.714], [0.816, 5.0, 5.637], [6.099, 10.469, 7.86], [1.783, 7.7, 9.63], [6.217, 2.586, 5.984], [9.75, 4.507, 8.103], [4.156, 3.278, 10.025], [9.269, 3.171, 7.318], [0.504, 5.069, 7.235], [4.152, 6.164, 5.926], [0.719, 6.55, 5.073], [4.099, 8.503, 10.428], [3.755, 4.588, 6.156], [5.649, 6.661, 11.742], [2.544, 9.824, 8.231], [3.454, 4.271, 7.72], [3.13, 6.932, 12.276], [7.463, 6.754, 8.242], [7.685, 1.855, 9.766], [-0.225, 9.108, 15.588], [3.888, 0.28, 6.236], [4.923, 3.544, 5.658], [3.089, 8.523, 9.1], [9.679, 10.195, 7.513], [3.681, 4.558, 19.82], [2.557, 2.852, 21.518], [-0.169, 2.843, 21.713], [3.961, 8.093, 22.009], [2.589, 1.095, 23.47], [7.841, 1.095, 23.47], [3.34, 1.791, 15.743], [6.588, 5.279, 13.955], [-0.175, 6.34, 21.718], [7.835, 4.594, 23.484], [3.697, 5.926, 17.273], [1.401, 6.944, 18.641], [5.399, 0.988, 16.03], [1.426, 2.638, 15.661], [9.208, 4.59, 22.009], [2.585, 4.592, 23.479], [0.15, 1.088, 23.528], [2.803, 7.519, 14.765], [2.548, 6.338, 21.521], [-0.147, 9.732, 18.214], [7.798, 6.338, 21.523], [7.402, 6.662, 19.476], [7.808, 2.854, 21.523], [-0.168, 9.838, 21.71], [6.889, 0.805, 19.086], [9.271, 1.054, 19.938], [1.299, 2.843, 23.101], [7.838, 8.091, 23.474], [3.925, 8.171, 19.913], [5.396, 8.098, 23.538], [6.373, 9.872, 15.297], [2.645, 2.843, 19.383], [6.345, 4.56, 16.408], [8.975, 4.756, 19.932], [3.961, 4.594, 22.008], [6.55, 2.846, 23.106], [5.077, 9.842, 21.717], [1.233, 1.548, 18.596], [9.905, 1.102, 16.351], [-0.055, 4.877, 16.798], [9.127, 7.952, 19.916], [4.14, 2.872, 14.406], [6.741, 8.525, 19.26], [0.146, 8.091, 23.533], [8.424, 4.83, 16.23], [5.401, 1.094, 23.531], [9.213, 8.089, 22.006], [5.394, 4.594, 23.537], [0.235, 2.784, 17.226], [3.967, 1.096, 22.005], [2.586, 8.091, 23.476], [6.545, 6.343, 23.109], [5.082, 2.847, 21.716], [-0.157, 5.644, 18.667], [5.074, 6.346, 21.722], [1.58, 10.313, 19.483], [2.555, 9.841, 21.52], [5.086, 4.392, 17.909], [3.304, 6.484, 19.205], [6.194, 3.482, 19.185], [1.298, 9.838, 23.101], [8.752, 3.18, 17.716], [7.807, 9.841, 21.521], [7.862, 2.57, 19.392], [0.144, 4.59, 23.535], [9.218, 1.09, 22.003], [6.548, 9.843, 23.103], [3.425, 1.006, 19.887], [2.681, 9.658, 18.131], [1.294, 6.338, 23.105], [5.59, 6.094, 18.934], [8.34, 9.802, 19.237], [6.452, 2.691, 14.321], [1.735, 8.438, 16.489], [0.87, 5.987, 13.392], [3.678, 2.838, 17.608], [7.752, 10.962, 14.206], [8.658, 3.321, 15.016], [8.353, 2.426, 12.279], [1.12, 2.043, 10.28], [7.266, 9.458, 12.084], [5.031, 9.906, 18.546], [2.683, 10.442, 15.288], [8.482, 6.238, 17.831], [1.031, 3.998, 18.897], [2.999, 9.336, 13.262], [5.297, 8.616, 16.508], [5.238, 9.734, 13.625], [9.971, 1.763, 13.963], [4.895, 6.69, 15.293], [8.128, 6.553, 12.214]]}, "notes_on_the_results": {"known_limit": "Where our DFT code holds a lanthanide's 4f shell in the core, it uses pslibrary's PAW files with an added f projector. That projector was set by agreement with VASP, so a repeat in VASP isn't wholly independent. "}, "run_times": ["melt and quench of 2 cells with the learned potential PET-MAD, 64 runs (163 atoms): 4,009 to 5,451 s each on 4 vCPUs (AMD EPYC).", "r²SCAN relaxation in our DFT code, 128 runs (163 atoms): 138 to 1,197 s each on 16 vCPUs (AMD EPYC, Intel Xeon).", "HSE06 single point in our DFT code, 4 runs (163 atoms): 580 to 788 s each on 16 vCPUs (AMD EPYC)."]}